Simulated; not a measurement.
{"step": "Rh(CH2CHCH2)(CO)2* + O* → Rh(CH2CHCH2)(CO)* + CO2*", "face": "Rh(111)", "about": "Part of a network of reactions for the thermal atomic layer deposition of Rh on itself. The slab was cut from the crystal at rev-vdW-DF2's lattice (a = 3.811 Å), and is 6.6 Å thick, with its lowest 50% of atoms held. In rev-vdW-DF2's tests of this slab with Cl, CO and an adatom, a finer k-mesh than the energies' moved an energy of adsorption by up to 0.01 eV (0.6%), a wider cell (where the site was the same) by 0.04 eV (2.1%), and more held layers by 0.06 eV (3.0%), where the percentages are of those energies' mean size. The clean slab has no moment in rev-vdW-DF2, but r²SCAN+rVV10 has a magnetic state that is 3 meV an atom lower, which isn't used.", "method": "Plane-wave PAW DFT in our DFT code. rev-vdW-DF2 made the structures and vibrations, from starts that learned potentials proposed, and r²SCAN+rVV10, optB88-vdW and RPBE are single points on those structures. optB88-vdW is close kin to rev-vdW-DF2, so their agreement shows little, and RPBE has no dispersion, so it binds large fragments too weakly. A star marks what is adsorbed. Each fragment is alone in its cell on a clean face, where a film that grows is crowded and rough. Energies are electronic, with no zero-point energy unless they say so. The slab is Rh64, with its lowest 32 atoms held, in a cell of 1.01 nm² by 25 Å, with a dipole correction. Its k-mesh is 2×2 shifted for structures and 3×3 shifted for energies, which are extrapolated from a Gaussian smearing of 0.2 eV. Each energy had a search for lower electronic states. rev-vdW-DF2's also tested for a magnet, and the other methods have spin only where it found one. Wavenumbers are with the slab held still, so by the reduced mass the stretch of a bond to one of its atoms is too low, by up to about half where that atom is much the lighter. Reactants and products are each at their lowest found, and apart, from runs that aren't among those timed here. For a metal complex that any cycle doses, a whole silane, H2, O2, O3 and N2O, that is only among the forms in which it lands from the gas. Atoms count as bonded within 1.22 times the sum of their covalent radii plus 0.1 Å, and hollows of different stacking aren't told apart.", "search": "The learned potential PET-MAD began 36 scans and 80 guesses with the bonds half made, and refined the lowest, which it also tried at 24 other places. Another learned potential climbed from 32 copies of the lowest tops. DFT tried 2 of the lowest paths, and a lower one may exist. Moves between sites and conformers are taken to be faster than the step. One calculator jumped between all these structures, which is the likely cause of any warning on its trajectory's energy.", "known_errors": ["Against 15 barriers of small molecules on Ru, Rh, Ir and NiAl, derived from measurements (three are those of functionals that match molecular beams, one of them RPBE), the mean absolute error was 0.41 eV (46% of the mean size) in rev-vdW-DF2, 0.50 (55%) in r²SCAN+rVV10, 0.35 (39%) in optB88-vdW and 0.16 (18%) in RPBE. On average rev-vdW-DF2 put the 7 from the gas 0.56 eV (77%) too low, the 5 splittings on the surface 0.29 eV (31%) too low and the 3 recombinations 0.28 eV (22%) too high. In rev-vdW-DF2, 29 differences between them of over 0.2 eV (0.87 on average) were 58% off, and 86% had the right sign. So rev-vdW-DF2 missed our pass mark (0.2 eV and 25%, with differences under 50% off and 85% right in sign). RPBE met it. Trends between faces are barely tested. No measured case had a halogen, a precursor or a large ligand, or was on Mo or a silicide.", "In all 26 whole reactions that were checked against tabulated enthalpies (of metal halides, carbonyls and RuO₄), all four methods put the way from the gaseous precursor to the film too far uphill, by a mean 1.6 to 1.9 eV a molecule (47% to 57% of the mean size). Their spread doesn't show this error, and how it's shared among the steps is unknown.", "A random 162 steps were searched again on PET-MAD alone, about three times as hard and from another seed. In rev-vdW-DF2 its top was over 0.1 eV lower (about 14% of a typical barrier) in 24, and that much higher in 11. Only 10 of the lower ones were converged saddles that lead to the products, and those were at most 0.5 eV lower.", "As a test of the program alone, VASP made r²SCAN+rVV10 single points on the same structures for 1099 steps of smaller fragments without spin. Its barriers differed from our DFT code's by a mean 0.004 eV (0.6% of their mean size), and by at most 0.03."], "outcome": "On the lowest proposed path DFT couldn't converge this step's saddle, so the barrier is only an estimate, which may be too high or too low. The top is no stationary point: DFT relaxed it with its reacting coordinates held where PET-MAD's path was highest, and with springs on any other bond within the adsorbate that was about to part. ", "reaction_energy_eV": {"rev-vdW-DF2": 0.84, "r²SCAN+rVV10": 1.02, "optB88-vdW": 0.79, "RPBE": 0.24, "range": "0.78 eV, 108% of their mean size (0.23 eV without RPBE)", "signs": "agree"}, "in_rev-vdW-DF2": {"apart": {"Rh(CH2CHCH2)(CO)2*": "Rh to 3 Rh; C to 1 Rh (×2)", "O*": "O to 3 Rh", "Rh(CH2CHCH2)(CO)*": "Rh to 3 Rh; C to 1 Rh", "CO2*": "no bond to the slab"}, "at_the_top": {"bonds_to_the_slab_Å": {"Rh1–Rh(s)": [2.64, 2.65, 2.68], "C10–Rh(s)": [2.06], "C12–Rh(s)": [2.0], "O14–Rh(s)": [2.0, 2.06]}, "own_bonds_Å": {"Rh1–C2": 2.24, "Rh1–C5": 2.17, "C2–C5": 1.41, "Rh1–C7": 2.22, "C5–C7": 1.42, "Rh1–C10": 2.16, "C10–O11": 1.19, "Rh1–C12": 2.02, "C12–O13": 1.18, "C10–O14": 1.77}, "bader_charge_e": -0.7, "bader_charges_e": {"Rh1": 0.36, "C2": -0.09, "C5": -0.06, "C7": -0.12, "C10": 0.99, "O11": -1.11, "C12": 0.83, "O13": -1.1, "O14": -0.72}, "work_function_eV": {"clean": 5.43, "with_it": 5.08}, "d_band_centre_of_the_bonded_atoms_when_clean_eV": -1.77, "largest_move_of_a_slab_atom_Å": 0.16, "wavenumbers_cm-1": "413i 3 46 64 81 116 123 140 165 193 222 255 282 299 350 355 371 380 392 408 449 501 582 737 756 909 912 936 954 1012 1196 1220 1384 1460 1491 1688 1804 3039 3052 3055 3131 3149"}}, "run_times": ["a search for a fragment's poses with the learned potential PET-MAD (77 atoms): 1,433 s on 16 vCPUs (AMD EPYC).", "a search for a step's saddles with the learned potential PET-MAD (78 atoms): 4,421 s on 16 vCPUs (AMD EPYC).", "rev-vdW-DF2 search for a saddle and its ends in our DFT code, with the learned potential PET-MAD choosing the steps (78 atoms): 1,582 s on 16 vCPUs (AMD EPYC).", "rev-vdW-DF2 relaxation of a slab in our DFT code (64 atoms): 27 s on 16 vCPUs (AMD EPYC).", "rev-vdW-DF2 single point on a slab in our DFT code, with a search for lower electronic states, 3 runs (64 to 78 atoms): 18 to 421 s each on 16 vCPUs (AMD EPYC).", "r²SCAN+rVV10 single point on a slab in our DFT code, with a search for lower electronic states, 2 runs (64 to 78 atoms): 101 to 204 s each on 16 vCPUs (AMD EPYC).", "optB88-vdW single point on a slab in our DFT code, with a search for lower electronic states, 2 runs (64 to 78 atoms): 40 to 81 s each on 16 vCPUs (AMD EPYC).", "RPBE single point on a slab in our DFT code, with a search for lower electronic states, 2 runs (64 to 78 atoms): 29 to 64 s each on 16 vCPUs (AMD EPYC).", "searches for saddles and their ends with a learned potential, and not DFT (78 atoms): 9 s on one shared H100.", "rev-vdW-DF2 force constants of an adsorbate by finite differences in our DFT code, 3 runs (78 atoms): 489 to 736 s each on 16 vCPUs (AMD EPYC)."]}